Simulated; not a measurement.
{"material": "amorphous SiO₂/largely crystalline HfO₂ with an oxide layer of 50% Ac and 50% Ge", "family": "dipole layers between amorphous silica and largely crystalline hafnia", "design": {"dopant": "Ge", "codopant": "Ac", "share": 50}, "added_cations_1e14_per_cm2": {"Ac": 3.63, "Ge": 3.63}, "method": "Learned potentials made this structure. NEP89 quenched the two films, and PET-MAD relaxed them, and then, with every mass set to 25 u, melted the middle of the stack at 5000 K, held it at 3200 K for 4.5 ps, cooled it to 1400 K in 9 ps and then to 100 K, and relaxed it. r²SCAN at 500 eV (PAW, Γ point, dipole correction) then relaxed it for up to 12 steps, towards 0.12 eV/Å. Atoms tagged 0 stayed where the potentials put them, and those tagged 2 moved as one body. The undoped stacks' and crystalline oxides' values were calculated beforehand in the DFT code, with the same PAW files. A threshold shift is the vacuum step of a blank, which is the same stack with a layer of HfO₂, less this stack's.", "check_against_measurements": "This method missed its check: for six elements, differences between mean shifts were 0.32 V off, where 0.25 was allowed and predicting no change gives 0.44. That supports a large change's direction, and not its size. The other quantities are unchecked. No measured shift was compared for Ac. No measured shift was compared for Ge.", "limits": "There is no silicon channel, gate metal or fixed charge, and the layer was put at the interface by hand. The potentials have no explicit long-range electrostatics. PET-MAD's energies favour large dipoles more than r²SCAN's do, so it probably exaggerates differences between layers. The slab's free faces can set its gap. The melt's height is fixed by an assumed volume for each oxide, which the added thickness mostly repeats.", "note": "This is one small glass. Its step scatters from glass to glass by 0.6 to 1.2 V, depending on the layer, so only the mean of many is a prediction. A state's shares are as the DFT code divides it among the atoms, and another division would give other shares.", "zero_of_the_shifts": "The blank only adds HfO₂ to HfO₂, which should shift nothing, yet its vacuum step lies 0.26 ± 0.05 V from that of the stack with no layer, for an unknown cause. So the zero of these shifts is unsure by about that much, and those from the blank were mostly more negative than the measured ones.", "threshold_shift_of_all_cells_V": {"mean": -0.442, "standard_error": 0.082, "cells": 124, "mean_from_the_stack_with_no_layer": -0.177}, "r2SCAN": {"vacuum_step_hafnia_less_silica_eV": -0.214, "slab_gap_eV": 3.868, "highest_filled_state_shares": {"Si": 0.0, "O": 0.95, "Hf": 0.05, "Ac": 0.0, "Ge": 0.0}, "lowest_empty_state_shares": {"Si": 0.03, "O": 0.62, "Hf": 0.05, "Ac": 0.04, "Ge": 0.25}, "threshold_shift_V": -1.266, "largest_force_left_eV_per_angstrom": 0.086, "dopants": {"Ac": {"effective_coordination_number": 6.28, "oxygen_bond_angstrom": 2.59, "share_of_its_oxygens_on_Si": 0.23, "share_of_its_oxygens_on_Hf": 0.73}, "Ge": {"effective_coordination_number": 3.97, "oxygen_bond_angstrom": 1.763, "share_of_its_oxygens_on_Si": 0.21, "share_of_its_oxygens_on_Hf": 0.43}}, "Si_O_Si_bridges": 45, "oxygens_on_one_Si": 6, "O_O_bonds": 0}, "structure_from_the_learned_potentials": {"cell_angstrom": [10.5, 10.5, 30.0], "elements": "Si O Si O O O O O O Si O O Si O O O Si O O O Si O O O Si O O O O O Si O Si Si Si Si Si Si O O O O O Si Si O O O Si O O Si O Si Si O O Si O Si O O O O Si O O O O O Si O O Hf O O O O O O O O Hf Hf O Hf O O Hf O O O O O O O O O Hf Hf Hf Hf Hf Hf Hf O Hf O O O O O Hf Hf Hf Hf O O O Hf O O O Hf O O O Hf O O O O O Hf Hf O O O O Hf O Hf O O O O O O Ac O Ac Ge O Ac O Ge Ge Ge O O O O O Ac O O", "tags": "0010100110000100011111110000010100001110001101101101011001100100011011102112212211121121212121122212121112211112112122112222112222121221121212211111111111111111111111", "positions_angstrom": [[4.132, 8.754, 6.17], [2.688, 8.373, 5.469], [8.51, 9.943, 13.587], [7.721, 10.191, 6.532], [10.094, 9.787, 13.789], [3.812, 10.216, 6.778], [1.936, 1.716, 6.289], [4.162, 2.772, 10.48], [5.131, 0.435, 12.344], [5.612, 3.394, 6.882], [0.353, 2.418, 8.379], [10.269, 0.332, 6.885], [8.254, 7.881, 8.706], [9.584, 2.87, 10.582], [8.756, 3.938, 8.141], [3.432, 5.638, 8.589], [9.342, 2.672, 8.972], [1.685, 2.841, 10.451], [2.057, 6.829, 12.399], [6.575, 2.315, 11.022], [3.399, 7.662, 11.853], [5.784, 4.808, 10.746], [6.121, 2.303, 13.767], [1.268, 6.223, 9.999], [0.407, 1.832, 6.84], [3.043, 1.366, 8.558], [9.001, 9.326, 8.689], [4.945, 4.82, 6.459], [0.233, 7.231, 5.79], [8.98, 6.346, 14.591], [9.237, 6.753, 6.228], [3.247, 7.878, 10.251], [8.638, 3.799, 6.514], [2.546, 6.866, 9.214], [3.883, 5.871, 7.034], [1.753, 7.31, 6.316], [0.791, 6.182, 11.525], [6.44, 1.416, 12.396], [2.85, 0.572, 11.064], [9.83, 2.774, 6.013], [2.514, 5.866, 6.138], [5.71, 3.415, 8.486], [0.458, 4.681, 11.942], [1.992, 2.321, 13.918], [7.04, 8.724, 6.312], [0.78, 6.012, 16.162], [0.763, 2.329, 12.825], [8.46, 1.379, 8.494], [5.614, 3.323, 10.117], [7.844, 0.693, 12.716], [4.424, 7.41, 7.058], [8.382, 7.362, 11.798], [5.634, 8.903, 5.508], [5.864, 5.709, 12.088], [0.465, 3.137, 11.445], [9.16, 6.843, 7.851], [8.917, 5.226, 5.801], [2.903, 1.867, 10.081], [8.014, 7.467, 10.224], [3.354, 1.25, 6.99], [6.888, 8.104, 7.834], [9.997, 7.079, 11.916], [7.098, 3.296, 6.217], [4.581, 2.198, 6.478], [8.854, 0.055, 7.644], [2.762, 0.856, 13.729], [5.474, 4.955, 13.451], [1.863, 7.658, 7.935], [7.392, 6.183, 12.302], [4.812, 6.94, 12.028], [3.534, 0.152, 12.469], [8.114, 7.74, 5.566], [9.114, 1.462, 24.477], [6.763, 9.283, 19.525], [7.566, 5.014, 20.861], [6.305, 1.46, 24.528], [9.115, 4.964, 24.475], [8.031, 8.493, 20.977], [1.375, 3.211, 22.716], [3.87, 8.461, 24.478], [0.917, 10.08, 19.92], [10.094, 4.767, 20.623], [1.323, 8.558, 18.766], [10.409, 10.209, 24.104], [6.996, 3.389, 18.65], [1.15, 5.263, 19.579], [3.865, 1.467, 24.473], [4.858, 3.563, 15.847], [7.742, 1.462, 23.004], [5.108, 8.323, 20.249], [3.906, 6.71, 22.519], [2.986, 1.396, 20.806], [9.121, 8.463, 24.478], [5.112, 6.854, 17.222], [4.948, 5.223, 19.334], [3.862, 4.964, 24.479], [6.304, 4.96, 24.529], [3.9, 3.218, 22.518], [8.638, 3.414, 20.055], [5.159, 6.711, 24.104], [8.756, 9.583, 16.923], [2.494, 4.962, 23.002], [9.428, 5.399, 16.489], [8.77, 6.64, 20.342], [6.608, 5.592, 18.189], [6.625, 3.212, 22.715], [10.412, 6.711, 24.1], [7.208, 7.235, 19.079], [0.103, 7.131, 19.578], [8.854, 9.79, 19.026], [7.845, 9.992, 15.073], [9.151, 3.21, 22.521], [3.914, 6.726, 20.335], [0.406, 2.212, 17.142], [7.742, 4.962, 23.004], [3.711, 10.075, 20.442], [9.154, 10.21, 22.52], [1.055, 4.962, 24.526], [4.59, 1.575, 17.753], [9.689, 0.368, 20.379], [1.055, 1.46, 24.531], [6.311, 8.463, 24.53], [6.628, 10.21, 22.712], [5.154, 3.212, 24.102], [6.005, 7.709, 14.753], [8.013, 1.61, 20.848], [6.63, 6.713, 22.718], [5.162, 10.21, 24.102], [1.378, 10.212, 22.716], [3.905, 10.208, 22.521], [2.525, 6.701, 18.735], [9.155, 6.713, 22.518], [8.329, 7.599, 16.642], [2.497, 8.462, 23.004], [2.491, 1.462, 23.005], [9.387, 0.965, 16.781], [2.651, 5.043, 20.845], [1.381, 6.713, 22.71], [2.612, 8.326, 20.857], [10.405, 3.21, 24.104], [9.455, 3.483, 16.408], [7.746, 8.462, 23.005], [1.062, 8.46, 24.527], [10.043, 2.084, 19.251], [0.307, 8.83, 17.067], [6.856, 10.034, 17.625], [3.177, 7.299, 15.372], [3.214, 3.376, 13.496], [2.986, 5.112, 16.584], [3.231, 9.516, 18.488], [4.827, 2.797, 20.157], [7.44, 6.872, 15.28], [7.173, 5.322, 16.209], [0.877, 8.028, 14.736], [8.024, 8.645, 12.683], [4.686, 7.997, 15.94], [3.528, 0.285, 17.254], [4.859, 3.498, 14.131], [4.333, 9.747, 16.017], [1.893, 0.827, 17.083], [5.534, 0.349, 20.079], [3.303, 9.047, 12.684], [1.505, 2.775, 15.375], [6.876, 1.907, 16.637], [8.797, 5.332, 18.472], [1.405, 3.936, 18.121]]}, "structure_after_r2SCAN": {"cell_angstrom": [10.5, 10.5, 30.0], "elements": "Si O Si O O O O O O Si O O Si O O O Si O O O Si O O O Si O O O O O Si O Si Si Si Si Si Si O O O O O Si Si O O O Si O O Si O Si Si O O Si O Si O O O O Si O O O O O Si O O Hf O O O O O O O O Hf Hf O Hf O O Hf O O O O O O O O O Hf Hf Hf Hf Hf Hf Hf O Hf O O O O O Hf Hf Hf Hf O O O Hf O O O Hf O O O Hf O O O O O Hf Hf O O O O Hf O Hf O O O O O O Ac O Ac Ge O Ac O Ge Ge Ge O O O O O Ac O O", "tags": "0010100110000100011111110000010100001110001101101101011001100100011011102112212211121121212121122212121112211112112122112222112222121221121212211111111111111111111111", "positions_angstrom": [[4.132, 8.754, 6.17], [2.688, 8.373, 5.469], [8.4, 9.885, 13.584], [7.721, 10.191, 6.532], [9.943, 9.675, 13.94], [3.812, 10.216, 6.778], [1.936, 1.716, 6.289], [4.184, 2.701, 10.495], [5.176, 0.309, 12.121], [5.612, 3.394, 6.882], [0.353, 2.418, 8.379], [10.269, 0.332, 6.885], [8.254, 7.881, 8.706], [9.595, 2.85, 10.573], [8.756, 3.938, 8.141], [3.432, 5.638, 8.589], [9.342, 2.672, 8.972], [1.699, 2.842, 10.426], [2.011, 6.802, 12.35], [6.62, 2.262, 10.92], [3.372, 7.61, 11.856], [5.75, 4.764, 10.699], [6.066, 2.16, 13.617], [1.254, 6.2, 9.954], [0.407, 1.832, 6.84], [3.043, 1.366, 8.558], [9.001, 9.326, 8.689], [4.945, 4.82, 6.459], [0.233, 7.231, 5.79], [8.888, 5.848, 14.319], [9.237, 6.753, 6.228], [3.248, 7.862, 10.248], [8.638, 3.799, 6.514], [2.546, 6.866, 9.214], [3.883, 5.871, 7.034], [1.753, 7.31, 6.316], [0.769, 6.148, 11.479], [6.458, 1.313, 12.258], [2.811, 0.519, 11.017], [9.83, 2.774, 6.013], [2.514, 5.866, 6.138], [5.71, 3.415, 8.486], [0.464, 4.65, 11.921], [2.058, 2.269, 13.847], [7.04, 8.724, 6.312], [0.628, 5.746, 16.119], [0.802, 2.263, 12.781], [8.46, 1.379, 8.494], [5.617, 3.277, 10.102], [7.861, 0.591, 12.565], [4.424, 7.41, 7.058], [8.352, 7.314, 11.772], [5.634, 8.903, 5.508], [5.836, 5.639, 12.051], [0.48, 3.106, 11.436], [9.16, 6.843, 7.851], [8.917, 5.226, 5.801], [2.899, 1.84, 10.086], [7.993, 7.471, 10.203], [3.354, 1.25, 6.99], [6.888, 8.104, 7.834], [9.966, 7.037, 11.854], [7.098, 3.296, 6.217], [4.581, 2.198, 6.478], [8.854, 0.055, 7.644], [2.923, 0.869, 13.638], [5.57, 4.83, 13.405], [1.863, 7.658, 7.935], [7.353, 6.13, 12.195], [4.742, 6.822, 12.018], [3.585, 0.086, 12.376], [8.114, 7.74, 5.566], [8.952, 1.046, 24.27], [6.606, 8.854, 19.307], [7.383, 4.612, 20.643], [6.143, 1.044, 24.32], [8.953, 4.548, 24.267], [7.827, 8.038, 20.772], [1.213, 2.795, 22.508], [3.708, 8.044, 24.271], [0.771, 9.721, 19.768], [9.913, 4.39, 20.438], [1.177, 8.171, 18.659], [10.247, 9.793, 23.896], [6.86, 3.018, 18.433], [0.974, 4.886, 19.409], [3.703, 1.051, 24.266], [4.852, 3.35, 15.744], [7.58, 1.045, 22.797], [4.955, 7.881, 20.008], [3.744, 6.294, 22.311], [2.852, 0.98, 20.611], [8.959, 8.046, 24.27], [4.973, 6.5, 17.015], [4.761, 4.83, 19.085], [3.7, 4.548, 24.271], [6.142, 4.544, 24.321], [3.738, 2.802, 22.311], [8.483, 3.024, 19.818], [4.997, 6.295, 23.896], [8.678, 9.34, 16.802], [2.332, 4.546, 22.795], [9.316, 4.993, 16.267], [8.609, 6.225, 20.128], [6.455, 5.18, 17.971], [6.463, 2.795, 22.507], [10.25, 6.295, 23.892], [7.145, 6.847, 18.744], [-0.068, 6.747, 19.419], [8.694, 9.43, 18.887], [7.589, 10.033, 14.973], [8.989, 2.794, 22.313], [3.753, 6.31, 20.126], [0.337, 1.901, 16.99], [7.58, 4.545, 22.796], [3.584, 9.681, 20.24], [8.992, 9.794, 22.312], [0.893, 4.546, 24.318], [4.386, 1.198, 17.576], [9.556, 0.018, 20.205], [0.893, 1.044, 24.324], [6.149, 8.046, 24.322], [6.466, 9.794, 22.504], [4.992, 2.795, 23.894], [5.964, 7.446, 14.58], [7.845, 1.233, 20.64], [6.468, 6.296, 22.51], [5.0, 9.793, 23.895], [1.216, 9.796, 22.508], [3.743, 9.792, 22.314], [2.359, 6.314, 18.568], [8.993, 6.296, 22.31], [8.443, 7.448, 16.134], [2.335, 8.046, 22.797], [2.329, 1.046, 22.797], [9.246, 0.71, 16.743], [2.478, 4.65, 20.661], [1.219, 6.297, 22.502], [2.457, 7.927, 20.649], [10.243, 2.794, 23.897], [9.515, 3.129, 16.057], [7.585, 8.045, 22.798], [0.9, 8.044, 24.32], [9.944, 1.738, 19.105], [0.193, 8.572, 17.0], [6.724, 9.593, 17.437], [3.076, 7.0, 15.144], [3.212, 3.399, 13.411], [2.867, 4.82, 16.45], [3.049, 9.158, 18.279], [4.748, 2.409, 19.988], [7.414, 6.564, 15.004], [7.122, 5.108, 16.04], [0.655, 7.728, 14.715], [7.973, 8.552, 12.692], [4.594, 7.659, 15.734], [3.358, -0.095, 17.034], [4.868, 3.395, 14.036], [4.258, 9.42, 15.829], [1.744, 0.451, 16.744], [5.394, -0.072, 19.865], [3.333, 9.006, 12.641], [1.601, 2.646, 15.32], [6.617, 1.455, 16.392], [8.676, 4.892, 18.251], [1.261, 3.55, 17.987]]}, "run_times": ["melt and quench of 2 cells with the learned potential PET-MAD, 64 runs (166 atoms): 2,563 to 6,130 s each on 4 vCPUs (AMD EPYC, Intel Xeon).", "r²SCAN relaxation, 128 runs (166 atoms): 280 to 3,673 s each on 16 vCPUs (AMD EPYC, Intel Xeon).", "HSE06 single point, 4 runs (166 atoms): 729 to 1,142 s each on 16 vCPUs (AMD EPYC)."]}